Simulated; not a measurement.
{"formula": "V3Se4", "space_group": "C2/m", "property": "relaxed structure and formation energy", "method": {"name": "r²SCAN", "program": "dft", "known_error": "On magnetic metals in our tests, it missed measured formation enthalpies by 0.08 eV per atom and volumes by 2% on average. Its competing phases and elements may have used any of our builds. Put on one zero, their energies agreed within 0.13 meV per atom in nine of ten, but about one magnetic run in fifty ended in another state."}, "notes": ["A learned potential took the relaxation's first steps, and DFT finished it. No distortion of lower symmetry was looked for, except any that an order of spins or orbitals brings, so the crystal may be unstable against one.", "The hull is built from a list of measured and predicted phases of these elements, in the same method. Most of those were relaxed by a learned potential and then loosely by DFT, which in a few left the potential's cell as it was.", "In our tests the cohesive energies of 22 transition metals missed by 0.4 eV per atom on average, and a compound carries its elements' errors in proportion.", "A label such as V1 counts that element's sites, in the structure's order.", "The formation energy is relative to bcc V and trigonal Se.", "r²SCAN can give a metal moments that are too large, or that the real one lacks, and can choose the wrong order.", "r²SCAN's large moments on V made several metals' volumes over 5% too large in our tests."], "caution": "Some of these results are doubtful; see the notes after them.", "values": {"formation_energy_eV_per_atom": -1.047, "energy_above_hull_meV_per_atom": 0, "cohesive_energy_eV_per_atom": 4.49, "band_gap_eV": 0.0, "states_at_fermi_level_per_eV_per_atom": 0.11, "unenhanced_sommerfeld_coefficient_mJ_per_K2_per_mol_of_atoms": 0.25, "density_g_per_cm3": 5.73, "volume_Å3_per_atom": 19.39, "magnetic_order": "antiferromagnetic", "kind_of_order_is_decided_in_this_method": true, "net_moment_μB_per_formula_unit": 0.0, "dimensions_of_bonding": 3, "is_polar": false, "nearest_neighbours_Å": {"V–Se": 2.51}, "neighbours": {"V1": "6 Se (2 at 2.55 and 4 at 2.60 Å) and 2 V at 3.06 Å [VSe₆ octahedron]", "V2": "6 Se at 2.51 to 2.66 Å and 3 V (1 at 3.06 and 2 at 3.28 Å) [VSe₆ octahedron, angles 81 to 99°]", "Se1": "4 V (1 at 2.51, 2 at 2.52 and 1 at 2.55 Å)", "Se2": "5 V (2 at 2.60, 2 at 2.64 and 1 at 2.66 Å)"}, "lowest_mixture_of_other_formulas": [{"formula": "V2Se3", "space_group": "P-1", "share_of_atoms": 0.714, "formation_energy_eV_per_atom": -0.999, "structure_is_by_analogy": true}, {"formula": "VSe", "space_group": "P6_3/mmc", "share_of_atoms": 0.286, "formation_energy_eV_per_atom": -1.059, "structure_is_from": "the Materials Project"}], "energy_above_that_mixture_meV_per_atom": -31}, "measured": ["Measured at an unlisted temperature: a = 13.578 Å, b = 3.463 Å, c = 6.204 Å and β = 118.90° (Kallel and Boller, Journal of the Less-Common Metals 102, 213, 1984; COD 1538612). The relaxed volume is 6.3% larger. In the measured cell, the relaxed fractional coordinates put every atom within 0.11 Å of its measured place. One V atom's 3 nearest V in the measured crystal lie at a mean of 3.03 Å, and in the relaxed one the same atoms lie at a mean of 3.21 Å. Either the calculation or the measurement may be at fault, since published coordinates are often much less sure than the cell.", "The measured magnetic order is antiferromagnetic (quoted by Kitaoka and Yasuoka, Journal of the Physical Society of Japan, 1980).", "A real order can be non-collinear, or repeat over a longer distance than any of the few arrangements that are calculated.", "Measured: volume 18.24 Å³/atom (diffraction)."], "structure": {"cell": {"a": 13.622, "b": 3.601, "c": 6.352, "beta": 119.38}, "sites": [["V", "2a", 0, 0, 0], ["V", "4i", 0.2569, 0, 0.2226], ["Se", "4i", 0.1147, 0, 0.7815], ["Se", "4i", 0.3647, 0, 0.7036]], "relaxed_in": "r²SCAN", "before_relaxation": {"source": "a calculated one from the Alexandria database", "space_group": "C2/m", "cell": {"a": 13.338, "b": 3.436, "c": 6.02, "beta": 112.08}, "sites": [["V", "2a", 0, 0, 0], ["V", "4i", 0.2457, 0, 0.292], ["Se", "4i", 0.1457, 0, 0.8324], ["Se", "4i", 0.3907, 0, 0.6897]]}}, "notes_on_the_results": {"notes": ["The states at the Fermi level are averaged over about 0.1 eV. Its bands overlap so little that this average may be what gives it most of them, so they and the Sommerfeld coefficient are only rough.", "The crystal's relaxation moved far from the starting structure.", "Through its 6 Se, V1 shares faces with 2 V, edges with 2 V, and corners with 12 V (V–Se–V 128 to 129°). Through its 6 Se, V2 shares a face with 1 V, edges with 6 V, and corners with 6 V (V–Se–V 128 to 129°).", "Another structure of this formula, one built by analogy with a form of Nb₃Se₄, in space group P6_3/m, lies 53 meV per atom above the crystal.", "In its magnetic order, a distortion strains the crystal by up to 1.1% and shifts atoms by up to 0.04 Å, which is averaged out in the structure that is given. Before that averaging, V2 has 6 Se at 2.49 to 2.66 Å.", "It has no gap, as the valence and conduction bands overlap, by at least 0.08 eV.", "Its bands, in r²SCAN, touch or overlap only slightly, and that functional can close a real gap."]}, "run_times": {"relaxation_and_ground_state": ["The learned potential PET-OMat, first guess at the structure, which DFT may not use (7 atoms): 10 s on 4 vCPUs (Intel Xeon).", "r²SCAN single point, 2 runs (7 atoms): 12 s (324 k-points, light settings) and 15 s (80 k-points, spin-polarised) on 4 vCPUs (AMD EPYC).", "r²SCAN single point, 27 runs (spin-polarised): from 5 s (7 atoms, 324 k-points, light settings) to 36 s (14 atoms, 336 k-points) on 16 vCPUs (AMD EPYC), summing to 6.2 min.", "r²SCAN relaxation, 4 runs (spin-polarised): from 17 s (7 atoms, 288 k-points, 2 steps) to 46 s (14 atoms, 180 k-points, 7 steps) on 16 vCPUs (AMD EPYC), summing to 2.3 min.", "r²SCAN single point with band energies, 3 runs (14 atoms, 336 k-points, spin-polarised): from 21 s (bands at 30 k-points) to 60 s (bands at 484 k-points) on 16 vCPUs (AMD EPYC), summing to 2.0 min.", "Together these used 2.8 vCPU-hours."]}}